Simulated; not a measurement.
{"formula": "HgIn2Se4", "space_group": "I-4", "property": "relaxed structure and ground state", "method": {"name": "r²SCAN+D4", "program": "dft", "in_general": "The crystal is relaxed with density functional theory in a plane-wave PAW code, using r²SCAN+D4, with spin. That is r²SCAN, a meta-GGA functional, with the D4 correction for dispersion forces. DFT starts from a learned potential's guess (PET-MAD or PET-OMat) where that lies near the starting structure, and from the starting structure too where the guess goes far. A few collinear magnetic orders are tried wherever a moment survives, and the relaxation keeps the starting symmetry unless such an order lowers it. All this is at 0 K, for perfectly ordered crystals, without zero-point energy, spin–orbit coupling or a Hubbard U. D4 adds an attraction between pairs of atoms, whose strength goes by their elements, their numbers of neighbours and their estimated charges, and a term for triples. For many elements the pairs' strength can change abruptly with the number of neighbours, which put steps of up to 40 meV per atom in the energies of their measured crystals as we scaled the cells. Such steps turned up with Be, Na, Mg, K, Ca, Cr, Mn, Fe, Co, Ni, Rb, Sr, Tc, Ru, Pd, In, Sn, Cs, Ba, Eu, Re, Os, Tl and Pb, though seldom with some of them. Smaller ones, of up to about 7 meV per atom, also turned up with some of the other elements, most often Mo and W."}, "notes": ["The dispersion term of r²SCAN+D4 can change abruptly with an atom's number of neighbours. As we scaled measured crystals' cells, this put steps of up to 8 meV per atom in the energies of some with In. We didn't check this crystal or its elements' references for such a step. One could make its cell and energy wrong."], "values": {"volume_Å3_per_atom": 28.87, "density_g_per_cm3": 6.13, "formation_energy_eV_per_atom": -0.589, "band_gap_eV": 1.05, "least_direct_gap_eV": 1.05, "magnetic_order": "none"}, "structure": {"cell": {"a": 5.902, "c": 11.603}, "sites": [["Hg", "2a", 0, 0, 0], ["In", "2b", 0, 0, 0.5], ["In", "2c", 0, 0.5, 0.25], ["Se", "8g", 0.2234, 0.2653, 0.6383]], "relaxed_in": "r²SCAN+D4", "starting_structure": "a measured one from the Crystallography Open Database", "before_relaxation": {"space_group": "I-4", "cell": {"a": 5.764, "c": 11.8}, "sites": [["Hg", "2a", 0, 0, 0], ["In", "2b", 0, 0, 0.5], ["In", "2c", 0, 0.5, 0.25], ["Se", "8g", 0.23, 0.27, 0.637]]}}, "measured": ["Measured at an unlisted temperature: a = 5.764 Å and c = 11.800 Å (Hahn et al., Zeitschrift für anorganische und allgemeine Chemie 279, 241, 1955; COD 1537377). The relaxed volume is 3.1% larger. In the measured cell, the relaxed fractional coordinates put every atom within 0.05 Å of its measured place."], "notes_on_the_results": {"notes": ["Relaxed HgIn₂Se₄: space group I-4, 7 atoms in the primitive cell, 28.87 Å³ per atom, 6.13 g/cm³", "Neighbours: Hg has 4 Se at 2.68 Å [HgSe₄ tetrahedron]. In1 has 4 Se at 2.60 Å [InSe₄ tetrahedron, angles 104 to 112°]. In2 has 4 Se at 2.61 Å [InSe₄ tetrahedron, angles 104 to 120°]. Se has 2 In at 2.60 and 2.61 Å and 1 Hg at 2.68 Å.", "Formation energy: −0.589 eV per atom, from solid Hg (space group R-3m), fcc In (space group Fm-3m, not its usual form) and trigonal Se (space group P3_121).", "Magnetism: no moments survive from a start with parallel spins.", "Band gap (r²SCAN+D4): 1.05 eV, direct, at Γ."]}, "run_times": {"this_calculation": ["r²SCAN+D4 single point, 2 runs (7 atoms): 16 s (200 k-points) and 20 s (4×4×4 k-mesh, spin-polarised) on 4 vCPUs (Intel Xeon).", "r²SCAN+D4 relaxation (7 atoms, 4×4×4 k-mesh, 5 steps): 16 s on 4 vCPUs (Intel Xeon).", "r²SCAN+D4 single point with band energies, 2 runs (7 atoms, 4×4×4 k-mesh): 8 s (bands at 3 k-points) and 16 s (bands at 62 k-points) on 4 vCPUs (Intel Xeon).", "Together these used 5.1 vCPU-minutes."]}}